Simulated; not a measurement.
{"formula": "HfFe2", "space_group": "P6_3/mmc", "property": "magnetocrystalline anisotropy and orbital moments", "method": {"name": "r²SCAN with spin–orbit coupling, in the projected form, by second variation, summed by tetrahedra, without the spins' canting", "program": "dft", "known_error": "On 20 ferromagnetic metals in our tests, given their measured structures and orders, it had the measured easy direction for 16 and the anisotropy constant within a factor of two for 10, but another order can reverse its sign. r²SCAN has no unique form for spins that can tilt. On 60 random magnets with small cells, in the DFT code but with smearing, older PAW data and coarser k-meshes, the spin–orbit part in its multicollinear form, which we trust less, differed from the projected form's by a median of 21%, and had the other sign for 6."}, "notes": ["With so heavy an element, second variation can be a third off a self-consistent result.", "The anisotropy is for 0 K, and includes the dipolar energy. We haven't tested the orbital moments against measurements.", "An element's sites are numbered as they come in the structure.", "The remaining notes are on the crystal's structure and ground state.", "r²SCAN puts the magnetic metals Cr, Fe and Co too low in energy beside many of their compounds, so one that has been made can seem unstable, most of all where that element is among its competing phases.", "r²SCAN can give a metal moments that are too large, or that the real one lacks, and can choose the wrong order."], "structure": {"cell": {"a": 4.983, "c": 8.105}, "sites": [["Hf", "4f", "1/3", "2/3", 0.0614], ["Fe", "2a", 0, 0, 0], ["Fe", "6h", 0.8323, 0.6646, 0.25]], "relaxed_in": "r²SCAN", "starting_structure": "a calculated one from the Materials Project"}, "values": {"anisotropy_constant_MJ_per_m3": -0.51, "anisotropy_energy_meV_per_magnetic_atom": -0.07, "easy_plane_at_right_angles_to": "c", "direction_is_clear_of_the_k_point_error": true, "field_that_turns_it_out_of_the_plane_T": 1.3, "spin_magnetisation_T": 0.98, "orbital_moments_μB": {"spins along c": {"Hf": -0.043, "Fe1": 0.059, "Fe2": 0.044}, "spins along a": {"Hf": -0.045, "Fe1": 0.043, "Fe2": 0.051}}}, "measured": ["Measured on HfFe2 (MgCu2 type, Fd-3m): saturation moment per atom 0.973 μB."], "ground_state": {"method": "r²SCAN", "program": "dft", "energy_above_hull_meV_per_atom": 12, "magnetic_order": "ferrimagnetic"}, "notes_on_the_results": {"notes": ["Spin–orbit coupling is added to the collinear state by second variation. In r²SCAN the spin moments within atomic spheres are Hf −0.59, Fe1 2.56, Fe2 2.48 μB. The magnetic atoms are taken to be those of Fe1 and Fe2.", "The spins lie in the plane at right angles to c. Along c they cost 0.070 meV per magnetic atom more, so K = −0.51 MJ/m³, to within about 0.04 from the k-points and how they are summed.", "In meV per magnetic atom, the energy along a less that along c is made of −0.066 from spin–orbit coupling in second variation with smearing, −0.006 from removing the smearing and +0.003 from the dipolar fields between the atoms (without a sample's shape). Half the change in each element's spin–orbit energy is Hf −0.029, Fe −0.038. That splits what two elements cause together equally between them, and would add up to the first part if second order were exact.", "Orbital moments are means over a site's atoms, projected on orthogonalised (Löwdin) atomic orbitals, in second variation, and positive where parallel to the atom's spin.", "As a magnet it has no easy axis, and so no magnetic hardness.", "The dipolar part is summed over the spin density of the run without spin–orbit coupling. It leaves out each atom's field on itself, taking an atom to be all the points that lie nearest to it.", "In its projected form, r²SCAN sees the spin density only along the direction that is being tested, so a tilt of the spins away from that direction has no exchange field. Symmetry lets the spins cant when they lie along some of these directions. The projected form leaves out the energy of that canting, which can exceed the whole anisotropy, and reverse its sign.", "The finest k-mesh has 8,640 points. The directions' energies are summed on it by tetrahedra, which have no smearing but converge more slowly with the k-mesh. The density, the spin and orbital moments and the elements' shares have a Gaussian smearing of 0.1 eV. The PAW data and the cutoff, of 561 eV, are the defaults of the DFT code.", "The remaining notes are on the crystal's structure and ground state.", "The crystal lies 12 meV per atom above another structure of this formula, one from the Materials Project in space group Fd-3m."]}, "run_times": {"this_property": ["r²SCAN single point (12 atoms, 320 k-points, spin-polarised): 32 s on 4 vCPUs (Intel Xeon).", "NumPy and SciPy, dipolar sum over the spin density: 6 s on 4 vCPUs (Intel Xeon).", "r²SCAN single point with force-theorem magnetic anisotropy, continued from the converged state, 2 runs (12 atoms, 320 k-points, spin-polarised): 4.5 min (2,560-point k-mesh for the non-self-consistent bands) and 9.6 min (8,640-point k-mesh for the non-self-consistent bands) on 4 vCPUs (Intel Xeon).", "Together these used 59 vCPU-minutes."]}}